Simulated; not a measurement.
{"formula": "LaYCu2", "space_group": "Amm2", "property": "electric field gradients and quadrupole couplings", "method": {"name": "r²SCAN", "program": "dft", "known_error": "In our tests on 74 crystals, 83 quadrupole couplings of various elements lay typically 10% from the measured ones, and within 25% four times in five, though small ones can be far off."}, "notes": ["The gradients are for atoms at rest. Vzz is the tensor's principal value of largest size. A coupling is the size of eQVzz/h, for the isotope's tabulated quadrupole moment Q (Stone, IAEA, INDC(NDS)-0833, 2021). A site's number counts its element's sites in the structure's order."], "caution": "Some of these results are doubtful; see the notes after them.", "values": {"sites": {"La": {"Vzz_1e21_V_per_m2": -5.87, "asymmetry": 0.53, "isotope": "139La", "quadrupole_coupling_size_MHz": 29.2, "highest_NQR_line_MHz": 6.08}, "Y": {"Vzz_1e21_V_per_m2": 4.3, "asymmetry": 0.15}, "Cu1": {"Vzz_1e21_V_per_m2": -5.61, "asymmetry": 0.55, "Vzz_axis": "along a", "isotope": "63Cu", "quadrupole_coupling_size_MHz": 29.8, "highest_NQR_line_MHz": 15.7}, "Cu2": {"Vzz_1e21_V_per_m2": 5.21, "asymmetry": 0.61, "Vzz_axis": "along b", "isotope": "63Cu", "quadrupole_coupling_size_MHz": 27.7, "highest_NQR_line_MHz": 14.7}}}, "structure": {"cell": {"a": 4.552, "b": 3.885, "c": 10.526}, "sites": [["La", "2a", 0, 0, 0], ["Y", "2b", 0.5, 0, 0.2786], ["Cu", "2a", 0, 0, 0.7117], ["Cu", "2b", 0.5, 0, 0.5777]], "relaxed_in": "r²SCAN", "starting_structure": "a calculated one from the Alexandria database"}, "ground_state": {"method": "r²SCAN", "program": "dft", "energy_above_hull_meV_per_atom": 32, "magnetic_order": "none"}, "notes_on_the_results": {"notes": ["By Löwdin's projections, Cu1's d orbitals hold 9.69 electrons, and dxy + dx²−y² − (dxz + dyz)/2 − dz² is −0.01, with z along the axis of Vzz; Cu2's d orbitals hold 9.69 electrons, and dxy + dx²−y² − (dxz + dyz)/2 − dz² is 0.00, with z along the axis of Vzz. These counts move charge from anions to cations, so they compare only between sites with like neighbours, and to about 0.03 electron. A positive imbalance makes Vzz more positive, but uneven p orbitals, which aren't counted, often outweigh it.", "At La and Y, a coarser mesh of k-points may change the gradient by up to a quarter, or by 0.04 × 10²¹ V/m² where it is small.", "The remaining notes are on the crystal's structure and ground state.", "Learned potentials relaxed some other structures of this formula and put them higher, and DFT didn't calculate them, so one may still be lower."]}, "run_times": {"this_property": ["r²SCAN single point with electric field gradients, 2 runs (4 atoms): 29 s (4,224 k-points) and 40 s (10,890 k-points) on 16 vCPUs (AMD EPYC).", "r²SCAN single point (4 atoms, 2,352 k-points): 65 s on 4 vCPUs (AMD EPYC).", "Together these used 23 vCPU-minutes."]}}